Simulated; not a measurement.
{"formula": "VPt2", "space_group": "Immm", "property": "surface energy and work function", "of": {"face": "(0 1 1)", "termination": "Pt, with V at 1.18 Å beneath it as cut"}, "method": {"name": "r²SCAN on a slab", "program": "dft", "known_error": "In our r²SCAN tests on four faces of Fe and Ni, work functions were 0.25 to 1.0 eV too low, and Fe's mean surface energy matched measurement; other magnets' are untested."}, "notes": ["The slab was started in the crystal's magnetic order, and no other was tried at the face.", "The surface stress is rough: in our test on one face of a metal, it went from 0.8 to 1.9 N/m with the mesh and the thickness.", "The moments are sizes, for each element's outermost atoms, however deep those lie. Each is within a sphere whose radius is about 0.4 of its atom's shortest bond, so a change in that bond at the face changes the value by that alone.", "The slab is bare and stoichiometric. A learned potential (PET-OMat) chose its cut and starting positions, from which r²SCAN relaxed it. A reconstruction may have been missed, and no other thickness was tried.", "The values leave out spin–orbit coupling."], "caution": "The crystal's structure or ground state is in some doubt; see the notes after the results.", "values": {"surface_energy_J_per_m2": 2.52, "work_function_eV": 5.22, "tensile_surface_stress_averaged_over_directions_N_per_m": 2.1, "outer_atoms_move_out_from_slab_middle_A": {"Pt": 0.0}, "moment_within_spheres_of_topmost_atoms_μB": {"V": 1.44}, "their_moment_within_spheres_in_the_crystal_μB": {"V": 1.1}}, "structure": {"cell": {"a": 2.728, "b": 3.827, "c": 8.36}, "sites": [["V", "2a", 0, 0, 0], ["Pt", "4i", 0, 0, 0.3382]], "relaxed_in": "r²SCAN", "starting_structure": "a measured one from the Crystallography Open Database", "slab": {"atoms": 18, "thickness_A": 10.4, "surface_cell": {"a": 4.79, "b": 5.46, "gamma": 106.5}}}, "ground_state": {"method": "r²SCAN", "program": "dft", "energy_above_hull_meV_per_atom": 0, "magnetic_order": "antiferromagnetic"}, "notes_on_the_results": {"notes": ["The cut breaks 31.9 V–Pt (2.71 Å) and 23.9 Pt–Pt (2.70 to 2.78 Å) bonds per nm², for the two new faces together.", "The remaining notes are on the crystal's structure and ground state.", "Only some starts reach its moments, and DFT often gives such a metal moments that the real one lacks, so this one's may not be real."]}, "run_times": {"this_property": ["The learned potential PET-OMat, first guess at the structure, which DFT may not use (6 atoms): 11 s on 4 vCPUs (AMD EPYC).", "The learned potential PET-OMat, screening and relaxations of candidate slabs, 3 runs (at most 96 atoms): from 24 s (1 face) to 79 s (13 faces) on 16 vCPUs (AMD EPYC), summing to 2.2 min.", "r²SCAN relaxation in a fixed cell, 3 runs (18 atoms, spin-polarised, cell with vacuum): from 2.4 min to 3.9 min (both of those: 64 k-points, 4 steps) on 16 vCPUs, summing to 9.7 min.", "r²SCAN single point, 6 runs (spin-polarised): from 57 s (6 atoms, 2,160 k-points) to 3.5 min (18 atoms, 144 k-points, cell with vacuum) on 16 vCPUs, summing to 14 min.", "Together these used 6.8 vCPU-hours.", "These runs were for 3 cuts of its faces together."]}}